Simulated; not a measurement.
{"step": "CHOH* → HCO* + H*", "face": "tetragonal MoSi₂(110)", "about": "Part of a network of reactions for the thermal atomic layer deposition of MoSi2 on itself. The slab was cut from the crystal at rev-vdW-DF2's lattice (a = 3.215, c = 7.867 Å), and is 6.8 Å thick, with its lowest 50% of atoms held and Mo and Si outermost. In rev-vdW-DF2 its surface energy is 8% above that of the lowest face that was tried, (112), at chemical potentials midway between those of the film's equilibria with its two neighbouring solids. In rev-vdW-DF2's tests of this slab with Cl, CO and an adatom, a finer k-mesh than the energies' moved an energy of adsorption by up to 0.005 eV (0.2%), a wider cell (where the site was the same) by 0.007 eV (0.3%), and more held layers by 0.04 eV (2.1%), where the percentages are of those energies' mean size. The film is taken to be this form of the crystal, though it may grow in another, or be amorphous.", "method": "Plane-wave PAW DFT in our DFT code. rev-vdW-DF2 made the structures and vibrations, from starts that learned potentials proposed, and r²SCAN+rVV10, optB88-vdW and RPBE are single points on those structures. optB88-vdW is close kin to rev-vdW-DF2, so their agreement shows little, and RPBE has no dispersion, so it binds large fragments too weakly. A star marks what is adsorbed. Each fragment is alone in its cell on a clean face, where a film that grows is crowded and rough. Energies are electronic, with no zero-point energy unless they say so. The slab is Mo28Si56, with its lowest 42 atoms held, in a cell of 1.25 nm² by 22.5 Å, with a dipole correction. Its k-mesh is 2×2 shifted for structures and 3×3 for energies, which are extrapolated from a Gaussian smearing of 0.2 eV. Each energy had a search for lower electronic states. rev-vdW-DF2's also tested for a magnet, and the other methods have spin only where it found one. Wavenumbers are with the slab held still, so by the reduced mass the stretch of a bond to one of its atoms is too low, by up to about half where that atom is much the lighter. Reactants and products are each at their lowest found, and apart, from runs that aren't among those timed here. Atoms count as bonded within 1.22 times the sum of their covalent radii plus 0.1 Å, and hollows of different stacking aren't told apart.", "search": "The learned potential PET-MAD began 18 scans and 40 guesses with the bonds half made, and refined the lowest, which it also tried at 24 other places. Another learned potential climbed from 32 copies of the lowest tops. DFT tried 4 of the lowest paths, and a lower one may exist. Moves between sites and conformers are taken to be faster than the step. One calculator jumped between all these structures, which is the likely cause of any warning on its trajectory's energy.", "known_errors": ["Against 15 barriers of small molecules on Ru, Rh, Ir and NiAl, derived from measurements (three are those of functionals that match molecular beams, one of them RPBE), the mean absolute error was 0.41 eV (46% of the mean size) in rev-vdW-DF2, 0.50 (55%) in r²SCAN+rVV10, 0.35 (39%) in optB88-vdW and 0.16 (18%) in RPBE. On average rev-vdW-DF2 put the 7 from the gas 0.56 eV (77%) too low, the 5 splittings on the surface 0.29 eV (31%) too low and the 3 recombinations 0.28 eV (22%) too high. In rev-vdW-DF2, 29 differences between them of over 0.2 eV (0.87 on average) were 58% off, and 86% had the right sign. So rev-vdW-DF2 missed our pass mark (0.2 eV and 25%, with differences under 50% off and 85% right in sign). RPBE met it. Trends between faces are barely tested. No measured case had a halogen, a precursor or a large ligand, or was on Mo or a silicide.", "A random 162 steps were searched again on PET-MAD alone, about three times as hard and from another seed. In rev-vdW-DF2 its top was over 0.1 eV lower (about 14% of a typical barrier) in 24, and that much higher in 11. Only 10 of the lower ones were converged saddles that lead to the products, and those were at most 0.5 eV lower.", "As a test of the program alone, VASP made r²SCAN+rVV10 single points on the same structures for 1099 steps of smaller fragments without spin. Its barriers differed from our DFT code's by a mean 0.004 eV (0.6% of their mean size), and by at most 0.03."], "outcome": "The top is a saddle that was converged on DFT's forces, with a negative curvature along its mode. DFT relaxations from its two sides gave the structures before and after it. Those could stop at 0.05 eV/Å, so either may be a shelf and no true minimum.", "top_above_the_reactants_eV": {"rev-vdW-DF2": 0.41, "r²SCAN+rVV10": 0.48, "optB88-vdW": 0.45, "RPBE": 0.48, "range": "0.07 eV, 15% of their mean size (0.07 eV without RPBE)"}, "reaction_energy_eV": {"rev-vdW-DF2": -1.01, "r²SCAN+rVV10": -1.0, "optB88-vdW": -1.03, "RPBE": -0.83, "range": "0.20 eV, 21% of their mean size (0.03 eV without RPBE)", "signs": "agree"}, "rates": {"about": "By transition-state theory, at kT/h over the highest in free energy of the top and the two sides, with no tunnelling, diffusion or count of equivalent paths. Where two fragments meet, a constant is per site, and is to be multiplied by both coverages. The adsorbate's atoms vibrate harmonically on a rigid slab, with imaginary modes and those under 50 cm⁻¹ raised to that, which understates the entropy of what is loosely bound.", "°C": [200, 300, 400], "forward": {"rev-vdW-DF2_zero_point_change_to_the_top_eV": -0.17, "rev-vdW-DF2_prefactor_over_the_top_at_300_°C_per_s": "5.3e+12", "log10_rate_constant_per_s": {"rev-vdW-DF2": [10.1, 10.6, 10.9], "r²SCAN+rVV10": [9.4, 10.0, 10.4], "optB88-vdW": [9.7, 10.2, 10.7], "RPBE": [9.4, 10.0, 10.5], "range": [0.7, 0.6, 0.5], "range_without_RPBE": [0.7, 0.6, 0.5]}}, "backward": {"rev-vdW-DF2_zero_point_change_to_the_top_eV": -0.03, "rev-vdW-DF2_prefactor_over_the_top_at_300_°C_per_s": "6.2e+12", "log10_rate_constant_per_s": {"rev-vdW-DF2": [-2.1, 0.5, 2.3], "r²SCAN+rVV10": [-2.7, 0.0, 1.9], "optB88-vdW": [-2.7, 0.0, 1.9], "RPBE": [-0.9, 1.5, 3.2], "range": [1.8, 1.5, 1.3], "range_without_RPBE": [0.6, 0.5, 0.4]}}}, "in_rev-vdW-DF2": {"apart": {"CHOH*": "C to 1 Mo and 2 Si; O to 1 Mo", "HCO*": "C to 1 Mo and 1 Si; O to 1 Mo and 1 Si", "H*": "H to 1 Mo"}, "along_the_path": {"before": {"eV_against_the_top_on_the_structures_mesh": -0.39, "parting_O3–H4_Å": 0.99, "bonded": "C to 1 Mo and 1 Si; O to 1 Mo"}, "top": {"eV_against_the_top_on_the_structures_mesh": 0.0, "parting_O3–H4_Å": 1.34, "bonded": "C to 1 Mo and 1 Si; O to 1 Mo; H to 1 Si"}, "after": {"eV_against_the_top_on_the_structures_mesh": -1.54, "parting_O3–H4_Å": 2.77, "bonded": "C to 1 Mo and 1 Si; O to 1 Mo and 1 Si; H to 1 Mo"}}, "at_the_top": {"bonds_to_the_slab_Å": {"C1–Si(s)": [1.92], "C1–Mo(s)": [2.2], "O3–Mo(s)": [2.21], "H4–Si(s)": [1.7]}, "own_bonds_Å": {"C1–H2": 1.1, "C1–O3": 1.36}, "bader_charge_e": -1.27, "bader_charges_e": {"C1": -0.31, "H2": 0.06, "O3": -0.99, "H4": -0.02}, "work_function_eV": {"clean": 4.45, "with_it": 4.5}, "d_band_centre_of_the_bonded_atoms_when_clean_eV": -0.11, "largest_move_of_a_slab_atom_Å": 0.29, "wavenumbers_cm-1": "1228i 218 274 331 443 573 734 905 1090 1158 1173 2939", "structure_Å": "C1 0.00 0.00 1.54; H2 -0.85 -0.07 2.24; O3 1.17 -0.52 1.98; H4 2.08 0.38 1.59; Si(s) -0.13 1.30 0.13; Mo(s) 0.71 -1.43 0.02; Si(s) 2.62 0.89 0.07"}}, "run_times": ["a search for a fragment's poses with the learned potential PET-MAD (88 atoms): 333 s on 16 vCPUs (AMD EPYC).", "a search for a step's saddles with the learned potential PET-MAD (88 atoms): 1,499 s on 16 vCPUs (Intel Xeon).", "rev-vdW-DF2 search for a saddle and its ends in our DFT code, with the learned potential PET-MAD choosing the steps, 2 runs (88 atoms): 362 to 765 s each on 16 vCPUs (AMD EPYC).", "rev-vdW-DF2 relaxation of a slab in our DFT code (84 atoms): 23 s on 16 vCPUs (AMD EPYC).", "rev-vdW-DF2 single point on a slab in our DFT code, with a search for lower electronic states, 3 runs (84 to 88 atoms): 35 to 738 s each on 16 vCPUs (AMD EPYC, Intel Xeon).", "r²SCAN+rVV10 single point on a slab in our DFT code, with a search for lower electronic states, 2 runs (84 to 88 atoms): 251 to 255 s each on 16 vCPUs (AMD EPYC, Intel Xeon).", "optB88-vdW single point on a slab in our DFT code, with a search for lower electronic states, 2 runs (84 to 88 atoms): 63 to 77 s each on 16 vCPUs (Intel Xeon).", "RPBE single point on a slab in our DFT code, with a search for lower electronic states, 2 runs (84 to 88 atoms): 53 to 101 s each on 16 vCPUs (Intel Xeon).", "searches for saddles and their ends with a learned potential, and not DFT (88 atoms): 20 s on one shared H100.", "rev-vdW-DF2 force constants of an adsorbate by finite differences in our DFT code (88 atoms): 909 s on 16 vCPUs (Intel Xeon)."]}